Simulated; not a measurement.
{"formula": "Fe3Ge", "space_group": "Pm-3m", "property": "electric field gradients and quadrupole couplings", "method": {"name": "r²SCAN", "program": "dft", "known_error": "In our tests on 74 crystals, none a known magnet or with a U, 83 quadrupole couplings lay typically 10% from the measured ones, but small ones can be far off, and in four salts with nearly degenerate d orbitals Fe's Mössbauer splittings were mostly 1.6 to 3 times too large."}, "notes": ["The gradients are for atoms at rest. Vzz is the tensor's principal value of largest size.", "The gradients are those of the magnetic state, whose order, uneven filling of the orbitals or slight distortion can give a site a gradient or an asymmetry that the structure's symmetry forbids. Where it makes a site's atoms differ, the largest is given.", "The remaining notes are on the crystal's structure and ground state.", "r²SCAN can give a metal moments that are too large, or that the real one lacks, and can choose the wrong order."], "caution": "The crystal's structure or ground state is in some doubt; see the notes after the results.", "structure": {"cell": {"a": 3.663}, "sites": [["Fe", "3c", 0, 0.5, 0.5], ["Ge", "1a", 0, 0, 0]], "relaxed_in": "r²SCAN", "starting_structure": "a calculated one from the Materials Project"}, "values": {"sites": {"Fe": {"Vzz_1e21_V_per_m2": -6.14, "asymmetry": 0.0, "Vzz_axis": "along ⟨100⟩"}, "Ge": {"Vzz_1e21_V_per_m2": 0.0}}}, "ground_state": {"method": "r²SCAN", "program": "dft", "energy_above_hull_meV_per_atom": 0, "magnetic_order": "ferromagnetic"}, "notes_on_the_results": {"notes": ["By Löwdin's projections, Fe's d orbitals hold 6.77 electrons, and dxy + dx²−y² − (dxz + dyz)/2 − dz² is −0.11, with z along the axis of Vzz. These counts move charge from anions to cations, so they compare only between sites with like neighbours, and to about 0.03 electron. A positive imbalance makes Vzz more positive, but uneven p orbitals, which aren't counted, often outweigh it.", "The remaining notes are on the crystal's structure and ground state.", "Only estimates put some other structures of this formula higher, so one may still be lower. They rest partly on a stored DFT result in the DFT code's r²SCAN, and partly on a structure that a learned potential relaxed, and DFT didn't."]}, "run_times": {"this_property": ["r²SCAN single point with electric field gradients (4 atoms, 21,296 k-points, spin-polarised): 18 s on 16 vCPUs (AMD EPYC).", "r²SCAN single point with electric field gradients (4 atoms, 8,788 k-points, spin-polarised): 73 s on 4 vCPUs (Intel Xeon).", "r²SCAN single point (4 atoms, 4,394 k-points, spin-polarised): 38 s on 4 vCPUs (Intel Xeon).", "Together these used 12 vCPU-minutes."]}}